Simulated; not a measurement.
{"formula": "BiB3O6", "space_group": "P2_1/c", "property": "point defect", "of": {"defect": "O vacancy", "site": ["O", "4e", 0.1929, 0.5296, 0.3215]}, "method": {"name": "r²SCAN supercell at one k-point, searched from several starting structures in PBEsol, corrected for its size, and set against HSE06's band edges", "program": "VASP 6.6.1, with our DFT code for the band edges and the permittivity, and pydefect 0.10.1 for the correction", "known_error": "Seven anion vacancies' levels were 0.6 eV from measured ones on average; formation energies were 0.5 eV off for Schottky and Frenkel pairs, nearly all in halides, and a like calculation of neutral oxygen vacancies was 0.8 eV off."}, "notes": ["In such a compound of Bi, HSE06's gap may be too wide as well as too narrow, and the levels' depths err with it. The edges' error also passes into the formation energies of charged states, and of those with a shallow or localised carrier.", "The remaining notes are on the crystal's structure and ground state.", "With spin–orbit coupling a gap in r²SCAN is usually too narrow, so it needn't be nearer the real one than the gap without."], "caution": "Some of these results are doubtful; see the notes after them.", "structure": {"cell": {"a": 4.263, "b": 11.713, "c": 7.278, "beta": 91.02}, "sites": [["Bi", "4e", 0.1609, 0.1149, 0.3695], ["B", "4e", 0.2, 0.0926, 0.8687], ["B", "4e", 0.3105, 0.6253, 0.4348], ["B", "4e", 0.319, 0.6614, 0.7941], ["O", "4e", 0.1481, 0.6266, 0.6173], ["O", "4e", 0.1929, 0.5296, 0.3215], ["O", "4e", 0.2117, 0.7223, 0.3246], ["O", "4e", 0.2288, 0.5795, 0.9389], ["O", "4e", 0.3441, 0.1581, 0.7258], ["O", "4e", 0.3559, 0.1162, 0.0411]], "relaxed_in": "r²SCAN", "starting_structure": "a calculated one from the Materials Project"}, "values": {"host_band_gap_eV": 4.93, "stable_charges": [2, 0], "further_charges_may_be_stable": true, "transition_levels": [{"charges": "+2/0", "above_valence_band_eV": 3.67, "below_conduction_band_eV": 1.26}], "formation_energy_with_fermi_level_at_valence_band_top_eV": {"+2": -4.2, "+1": -0.39, "0": 3.15}, "formation_energy_with_fermi_level_in_mid_gap_eV": 0.74, "growth_for_these_energies": {"favours_the_defect": "most", "chemical_potentials_from_elements_at_0_K_eV": {"O": -2.63}, "in_equilibrium_with": ["elemental Bi", "solid B₂O₃ from the Materials Project"]}, "opposite_growth": {"chemical_potentials_from_elements_at_0_K_eV": {"O": -1.1}, "in_equilibrium_with": ["O₂ gas at 1000 K and 1 bar"], "adds_to_formation_energy_eV": 1.53}, "capture_of_a_carrier": {"charge_before": 0, "captures": "hole", "zero_phonon_line_eV": 3.54, "relaxation_energy_eV": 1.64, "mean_phonon_energy_meV": 74, "huang_rhys_factor": null, "classical_barrier_to_nonradiative_capture_eV": 0.56, "emission_peak_if_radiative_eV": 1.91, "emission_width_at_300_K_eV": 0.87}}, "ground_state": {"method": "r²SCAN", "program": "our DFT code", "energy_above_hull_meV_per_atom": 0, "magnetic_order": "none"}, "notes_on_the_results": {"notes": ["Charges from +2 to 0 were calculated, in a supercell of 120 atoms whose images lie 8.5 Å apart. There, at one mean-value k-point, away from Γ, VASP relaxed nine defect structures with PBEsol, and then, with r²SCAN, the best at each charge that the defect held. A relaxation stops, often at its first step in the second functional, once it is predicted to gain under 4 meV more in the first or 8 meV in the second, and that gain is counted. One that runs out of steps may have up to 50 meV left. The size correction (after Kumagai and Oba) uses a static permittivity of 11 to 26 by axis. Of three sites it is on the one that is lowest at a charge of +2, by 0.28 and 0.52 eV in PBEsol. Its other charges were started only there, and on another site its levels may differ. Of the six sites that O has, only three were calculated.", "Aligned by the mean electrostatic potential, HSE06's valence-band top lies 0.72 eV below r²SCAN's, and its conduction-band bottom 0.23 eV above r²SCAN's, whose gap is 3.98 eV with the supercell's settings. These values leave out spin–orbit coupling, which narrows the ground state's gap by 0.54 eV. Unless it is said below, a deep level stays put while those edges move, so its depth changes by that edge's shift.", "The level (+2/0) takes more than one electron at once (negative U), and there the charge +1 lies 0.13 eV higher.", "At a charge of +2, its 2 nearest B (at first 1.47 Å away) move about 0.4 Å outwards. At a charge of 0, its 2 nearest B (at first 1.47 Å away) move by 0.1 to 0.3 Å outwards.", "At a charge of 0 the defect can capture a hole from the valence-band top, which frees 3.54 eV. The atoms then move, by 6.3 amu^½ Å in mass-weighted distance, and give 1.64 eV to phonons, so the emission peaks at 1.91 eV. Of that relaxation, 0.35 eV is the correction for the cell's size, mostly for the ions' polarisation beyond it. The motion and its forces are only those within the cell. By the forces that set off that motion, the phonons' mean energy is 74 meV, and so the Huang–Rhys factor is 22. That makes the band 0.82 eV wide at half its height in the cold, and 0.87 eV at 300 K. The two states' parabolas cross 0.56 eV up, which is the classical barrier to capture without light. Any error in HSE06's gap passes into these energies. This capture is at the level (+1/0), 3.54 eV above the valence-band top and 1.39 eV below the conduction-band bottom. That isn't among the levels above, since the state at a charge of +1 misses being stable by 0.13 eV where it comes nearest. In that state, with one unpaired electron and 73% of the atoms' spin on one Bi, its 2 nearest B (at first 1.47 Å away) move about 0.35 Å outwards. Stiff modes rule the phonons' mean energy, and far softer ones the atoms' motion, so that Huang–Rhys factor can't be trusted. The hole is taken from its band's edge, though by this method it first traps itself in this crystal, by 0.61 eV, which would lower the zero-phonon line by as much. In our tests in GaN, this method's emission peaks were 0.15 to 0.9 eV too low.", "No run was made at a negative charge, since the search stops where PBEsol shows no level of the defect's own for more electrons, so such a state isn't ruled out.", "O₂ is taken as no richer than at 1000 K and 1 bar, and all else is at 0 K. With the Fermi level less than 2.10 eV above the valence-band top its energy is below zero, so it would form until it had pushed the Fermi level back.", "Another form of this crystal is 4 meV per atom lower, so this one may be unstable to a distortion that this supercell can't hold.", "The remaining notes are on the crystal's structure and ground state.", "Without spin–orbit coupling, a wide gap in r²SCAN of an oxide of Bi is typically within about 10% of the measured edge of absorption."]}, "run_times": {"this_property": ["Our DFT code, r²SCAN single point (40 atoms, 24 k-points): 19 s on 4 vCPUs (AMD EPYC).", "Our DFT code, HSE06 single point with band energies (40 atoms, 20 k-points, bands at 4 k-points): 2.9 min on 16 vCPUs (AMD EPYC).", "Our DFT code, r²SCAN single point with band energies (40 atoms, 56 k-points, bands at 4 k-points): 15 s on 16 vCPUs (AMD EPYC).", "Our DFT code, r²SCAN DFPT Γ-point phonons, permittivity and Born charges with their ground state (40 atoms, 24 k-points, further k-points of its own for the field's response): 87 s on 16 vCPUs (AMD EPYC).", "pydefect, finite-size charge corrections, 10 runs: 2 to 4 s each on 4 vCPUs, summing to 28 s.", "Its runs, timed or not, include those on the perfect crystal, and any on an element, but not those behind its hull of competing phases."]}}